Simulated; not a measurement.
{"material": "amorphous SiO₂/largely crystalline HfO₂ with an oxide layer of 50% Ga and 50% Sr", "family": "dipole layers between amorphous silica and largely crystalline hafnia", "design": {"dopant": "Sr", "codopant": "Ga", "share": 50}, "added_cations_1e14_per_cm2": {"Ga": 3.63, "Sr": 3.63}, "method": "Learned potentials made this structure. NEP89 quenched the two films, and PET-MAD relaxed them, and then, with every mass set to 25 u, melted the middle of the stack at 5000 K, held it at 3200 K for 4.5 ps, cooled it to 1400 K in 9 ps and then to 100 K, and relaxed it. r²SCAN at 500 eV (PAW, Γ point, dipole correction) then relaxed it for up to 12 steps, towards 0.12 eV/Å. Atoms tagged 0 stayed where the potentials put them, and those tagged 2 moved as one body. The undoped stacks' and crystalline oxides' values were calculated beforehand in the DFT code, with the same PAW files. A threshold shift is the vacuum step of a blank, which is the same stack with a layer of HfO₂, less this stack's.", "check_against_measurements": "This method missed its check: for six elements, differences between mean shifts were 0.32 V off, where 0.25 was allowed and predicting no change gives 0.44. That supports a large change's direction, and not its size. The other quantities are unchecked. No measured shift was compared for Ga. Measured with Sr alone, in other stacks: the most negative of five caps of unknown dose (Kirsch et al., Applied Physics Letters, 2008), whose shifts were 0.25 to 0.6 V in size (Sivasubramani et al., VLSI Symposium 2007).", "limits": "There is no silicon channel, gate metal or fixed charge, and the layer was put at the interface by hand. The potentials have no explicit long-range electrostatics. PET-MAD's energies favour large dipoles more than r²SCAN's do, so it probably exaggerates differences between layers. The slab's free faces can set its gap. The melt's height is fixed by an assumed volume for each oxide, which the added thickness mostly repeats.", "note": "This is one small glass. Its step scatters from glass to glass by 0.6 to 1.2 V, depending on the layer, so only the mean of many is a prediction. A state's shares are as the DFT code divides it among the atoms, and another division would give other shares.", "zero_of_the_shifts": "The blank only adds HfO₂ to HfO₂, which should shift nothing, yet its vacuum step lies 0.26 ± 0.05 V from that of the stack with no layer, for an unknown cause. So the zero of these shifts is unsure by about that much, and those from the blank were mostly more negative than the measured ones.", "threshold_shift_of_all_cells_V": {"mean": -0.615, "standard_error": 0.08, "cells": 128, "mean_from_the_stack_with_no_layer": -0.35}, "r2SCAN": {"vacuum_step_hafnia_less_silica_eV": -1.301, "slab_gap_eV": 3.893, "highest_filled_state_shares": {"O": 0.95, "Si": 0.04, "Hf": 0.0, "Ga": 0.0, "Sr": 0.01}, "lowest_empty_state_shares": {"O": 0.59, "Si": 0.07, "Hf": 0.09, "Ga": 0.13, "Sr": 0.12}, "threshold_shift_V": -0.379, "largest_force_left_eV_per_angstrom": 0.085, "dopants": {"Ga": {"effective_coordination_number": 4.1, "oxygen_bond_angstrom": 1.876, "share_of_its_oxygens_on_Si": 0.43, "share_of_its_oxygens_on_Hf": 0.5}, "Sr": {"effective_coordination_number": 5.94, "oxygen_bond_angstrom": 2.583, "share_of_its_oxygens_on_Si": 0.57, "share_of_its_oxygens_on_Hf": 0.48}}, "Si_O_Si_bridges": 42, "oxygens_on_one_Si": 12, "O_O_bonds": 0}, "structure_from_the_learned_potentials": {"cell_angstrom": [10.5, 10.5, 29.0], "elements": "O O Si O O Si O Si Si O O O Si O O O O O O O O O O Si O O O O O Si Si O Si Si O O O O Si O O O O Si Si O Si Si Si O O Si Si O Si O O O Si O O O Si O Si O O Si O O O Si O O Hf O O O Hf O Hf O O O O O O Hf O O Hf O O O O O Hf O Hf O Hf O Hf O Hf Hf O Hf Hf Hf O Hf O O Hf O O Hf O Hf O Hf O O O O O O O O Hf Hf O Hf O O O O Hf O Hf O O O O O O O O Ga Sr Ga Sr Ga Ga O O O Sr O Sr O", "tags": "101110010000011110111100011001100101111000100010100000101101001000011010121221211211122112111121122211222212222121212122112212211112111222211212111111111111111111", "positions_angstrom": [[6.311, 7.061, 11.109], [4.267, 9.809, 8.852], [4.226, 2.14, 15.527], [0.059, 2.992, 13.211], [3.67, 1.237, 16.726], [1.011, 0.326, 6.805], [6.202, 9.382, 6.932], [7.527, 0.117, 12.081], [4.406, 6.244, 7.274], [1.91, 1.123, 5.704], [3.037, 5.492, 7.665], [6.726, 3.792, 5.244], [10.164, 8.204, 6.692], [1.121, 6.433, 10.058], [8.852, 0.908, 12.687], [1.016, 8.054, 12.223], [8.384, 3.29, 11.715], [7.624, 4.59, 7.662], [2.063, 9.356, 10.332], [6.363, 10.388, 13.109], [1.916, 4.622, 17.886], [3.112, 1.254, 10.142], [8.337, 10.475, 7.923], [10.288, 6.881, 9.234], [7.386, 8.302, 8.971], [2.029, 4.083, 9.469], [7.959, 9.215, 11.365], [5.408, 3.419, 7.526], [9.9, 5.67, 8.228], [2.338, 8.845, 11.813], [4.683, 6.795, 11.616], [10.489, 1.35, 7.511], [3.357, 1.663, 6.23], [2.142, 5.265, 10.59], [8.288, 2.269, 6.591], [1.753, 4.712, 12.097], [3.701, 5.828, 10.709], [10.142, 5.64, 13.406], [7.644, 7.88, 10.483], [9.252, 4.658, 5.74], [2.946, 2.609, 7.511], [0.332, 9.541, 6.079], [3.486, 1.355, 14.268], [2.288, 4.052, 7.84], [7.985, 3.82, 6.272], [8.599, 2.178, 9.226], [7.641, 2.604, 10.436], [4.647, 9.438, 7.311], [2.819, 10.424, 9.366], [0.233, 6.815, 6.057], [1.908, 10.267, 8.029], [6.268, 4.406, 8.515], [8.918, 1.454, 7.829], [4.84, 5.424, 5.908], [0.79, 4.451, 13.416], [10.433, 8.205, 8.307], [2.627, 10.088, 12.842], [6.526, 3.71, 9.958], [7.622, 9.087, 7.586], [9.035, 7.008, 10.36], [4.16, 0.255, 6.458], [5.475, 5.844, 8.482], [9.023, 2.496, 13.05], [4.175, 7.852, 7.064], [10.364, 5.351, 6.696], [8.543, 8.26, 6.533], [1.026, 4.237, 6.839], [3.003, 10.252, 14.436], [1.781, 9.972, 15.422], [4.233, 2.712, 5.314], [6.904, 1.246, 10.977], [5.255, 3.833, 5.929], [3.265, 6.592, 19.534], [6.771, 0.805, 23.695], [7.062, 2.514, 19.56], [6.774, 4.304, 23.705], [1.52, 0.803, 23.696], [8.482, 2.938, 18.168], [2.815, 9.545, 23.327], [10.395, 9.619, 18.022], [7.016, 6.179, 19.65], [9.541, 2.552, 21.936], [2.729, 0.547, 19.605], [0.606, 2.222, 17.793], [6.286, 4.324, 20.02], [9.212, 7.804, 23.748], [6.819, 6.051, 21.744], [1.452, 5.986, 19.424], [3.525, 2.891, 19.17], [6.816, 9.554, 21.738], [9.398, 7.769, 18.186], [0.253, 0.861, 20.04], [2.367, 7.271, 14.462], [5.344, 9.576, 18.167], [6.82, 2.561, 21.742], [7.972, 8.044, 16.87], [7.32, 2.745, 16.257], [1.568, 6.049, 21.744], [2.818, 2.548, 23.329], [6.772, 7.806, 23.697], [6.735, 9.58, 19.654], [8.683, 5.873, 18.602], [8.067, 9.551, 23.322], [4.288, 9.547, 21.936], [0.154, 0.802, 22.222], [8.068, 2.55, 23.326], [5.679, 0.9, 20.14], [8.068, 6.051, 23.329], [2.816, 6.046, 23.331], [0.153, 7.801, 22.223], [3.961, 7.798, 23.754], [4.305, 1.195, 18.563], [3.966, 4.297, 23.756], [5.812, 1.878, 15.266], [5.402, 7.799, 22.226], [0.435, 7.778, 20.044], [4.29, 6.049, 21.943], [9.558, 1.026, 17.993], [1.519, 7.798, 23.699], [0.157, 4.302, 22.226], [0.562, 4.26, 20.094], [1.341, 9.637, 19.552], [9.212, 0.799, 23.747], [9.539, 9.553, 21.93], [7.59, 4.831, 16.034], [3.96, 0.793, 23.749], [1.57, 2.558, 21.742], [0.632, 6.812, 17.647], [10.41, 7.826, 15.317], [2.54, 8.795, 18.069], [4.286, 7.686, 18.319], [5.407, 4.301, 22.23], [6.116, 7.216, 15.075], [1.632, 2.574, 19.493], [3.508, 6.704, 16.532], [4.292, 2.551, 21.942], [1.566, 9.55, 21.74], [9.216, 4.3, 23.75], [5.402, 0.799, 22.224], [8.11, 8.113, 19.714], [1.657, 8.13, 16.22], [1.523, 4.301, 23.704], [8.066, 0.582, 19.32], [9.54, 6.052, 21.94], [8.164, 3.038, 14.293], [6.014, 2.301, 17.885], [5.877, 6.386, 17.983], [4.861, 6.185, 13.102], [1.444, 4.531, 14.92], [2.783, 4.872, 16.289], [10.133, 4.481, 16.955], [4.289, 7.289, 14.607], [6.621, 9.772, 15.447], [0.572, 7.234, 13.737], [6.978, 6.504, 16.516], [8.408, 1.049, 16.347], [5.582, 7.799, 20.104], [4.227, 9.228, 14.837], [4.454, 1.239, 11.956], [4.046, 3.734, 15.654], [7.391, 5.434, 13.556], [3.856, 8.178, 11.768]]}, "structure_after_r2SCAN": {"cell_angstrom": [10.5, 10.5, 29.0], "elements": "O O Si O O Si O Si Si O O O Si O O O O O O O O O O Si O O O O O Si Si O Si Si O O O O Si O O O O Si Si O Si Si Si O O Si Si O Si O O O Si O O O Si O Si O O Si O O O Si O O Hf O O O Hf O Hf O O O O O O Hf O O Hf O O O O O Hf O Hf O Hf O Hf O Hf Hf O Hf Hf Hf O Hf O O Hf O O Hf O Hf O Hf O O O O O O O O Hf Hf O Hf O O O O Hf O Hf O O O O O O O O Ga Sr Ga Sr Ga Ga O O O Sr O Sr O", "tags": "101110010000011110111100011001100101111000100010100000101101001000011010121221211211122112111121122211222212222121212122112212211112111222211212111111111111111111", "positions_angstrom": [[6.331, 7.038, 11.075], [4.267, 9.809, 8.852], [4.441, 2.145, 15.422], [0.214, 2.967, 13.052], [3.96, 1.191, 16.612], [1.011, 0.326, 6.805], [6.202, 9.382, 6.932], [7.569, 0.117, 12.049], [4.406, 6.244, 7.274], [1.91, 1.123, 5.704], [3.037, 5.492, 7.665], [6.726, 3.792, 5.244], [10.164, 8.204, 6.692], [1.134, 6.452, 10.047], [8.933, 0.889, 12.586], [1.043, 8.103, 12.311], [8.442, 3.296, 11.678], [7.624, 4.59, 7.662], [2.112, 9.292, 10.331], [6.402, 10.403, 13.075], [2.168, 4.624, 17.801], [3.068, 1.243, 10.13], [8.337, 10.475, 7.923], [10.288, 6.881, 9.234], [7.386, 8.302, 8.971], [2.011, 4.078, 9.458], [7.979, 9.206, 11.342], [5.408, 3.419, 7.526], [9.9, 5.67, 8.228], [2.386, 8.82, 11.828], [4.716, 6.724, 11.57], [10.489, 1.35, 7.511], [3.357, 1.663, 6.23], [2.167, 5.284, 10.546], [8.288, 2.269, 6.591], [1.842, 4.76, 12.063], [3.738, 5.804, 10.615], [10.253, 5.61, 13.452], [7.655, 7.871, 10.473], [9.252, 4.658, 5.74], [2.946, 2.609, 7.511], [0.332, 9.541, 6.079], [3.656, 1.353, 14.191], [2.288, 4.052, 7.84], [7.985, 3.82, 6.272], [8.599, 2.178, 9.226], [7.655, 2.612, 10.429], [4.647, 9.438, 7.311], [2.811, 10.4, 9.371], [0.233, 6.815, 6.057], [1.908, 10.267, 8.029], [6.268, 4.406, 8.515], [8.918, 1.454, 7.829], [4.84, 5.424, 5.908], [0.911, 4.426, 13.375], [10.433, 8.205, 8.307], [2.769, 10.093, 12.785], [6.532, 3.717, 9.964], [7.622, 9.087, 7.586], [9.04, 6.99, 10.355], [4.16, 0.255, 6.458], [5.475, 5.844, 8.482], [9.177, 2.464, 12.948], [4.175, 7.852, 7.064], [10.364, 5.351, 6.696], [8.543, 8.26, 6.533], [1.026, 4.237, 6.839], [3.125, 10.276, 14.38], [1.875, 10.016, 15.336], [4.233, 2.712, 5.314], [6.927, 1.25, 10.956], [5.255, 3.833, 5.929], [3.602, 6.596, 19.395], [7.137, 0.862, 23.553], [7.37, 2.564, 19.414], [7.14, 4.362, 23.563], [1.886, 0.86, 23.553], [8.766, 2.974, 18.001], [3.181, 9.603, 23.184], [10.697, 9.646, 17.861], [7.396, 6.251, 19.477], [9.907, 2.61, 21.794], [3.009, 0.602, 19.477], [0.886, 2.248, 17.639], [6.664, 4.399, 19.863], [9.578, 7.862, 23.605], [7.185, 6.109, 21.601], [1.762, 6.045, 19.33], [3.826, 2.93, 18.999], [7.182, 9.612, 21.596], [9.69, 7.806, 17.748], [0.554, 0.91, 19.893], [2.494, 7.166, 14.42], [5.688, 9.611, 18.013], [7.186, 2.619, 21.599], [8.166, 8.026, 16.545], [7.554, 2.74, 16.143], [1.934, 6.106, 21.601], [3.184, 2.606, 23.187], [7.138, 7.863, 23.554], [7.077, 9.638, 19.507], [9.028, 5.944, 18.378], [8.433, 9.609, 23.18], [4.654, 9.605, 21.794], [0.52, 0.86, 22.08], [8.434, 2.608, 23.184], [5.992, 0.954, 20.002], [8.434, 6.109, 23.186], [3.182, 6.104, 23.189], [0.519, 7.859, 22.08], [4.327, 7.856, 23.611], [4.593, 1.218, 18.458], [4.332, 4.355, 23.613], [6.022, 1.935, 15.126], [5.768, 7.857, 22.083], [0.797, 7.834, 19.939], [4.656, 6.107, 21.8], [9.843, 1.048, 17.841], [1.885, 7.856, 23.556], [0.522, 4.36, 22.084], [0.862, 4.307, 19.972], [1.619, 9.677, 19.415], [9.578, 0.857, 23.604], [9.905, 9.61, 21.788], [7.758, 4.826, 15.872], [4.326, 0.851, 23.607], [1.936, 2.616, 21.6], [1.022, 6.865, 17.553], [10.633, 7.809, 15.448], [2.893, 8.85, 17.97], [4.618, 7.701, 18.217], [5.773, 4.359, 22.087], [6.257, 7.2, 14.865], [1.927, 2.624, 19.335], [3.796, 6.705, 16.428], [4.658, 2.609, 21.8], [1.932, 9.607, 21.597], [9.582, 4.357, 23.607], [5.768, 0.857, 22.081], [8.454, 8.223, 19.336], [2.004, 8.178, 16.173], [1.889, 4.359, 23.562], [8.389, 0.659, 19.213], [9.906, 6.109, 21.797], [8.4, 3.01, 14.226], [6.281, 2.334, 17.768], [6.196, 6.417, 17.854], [4.914, 6.036, 13.015], [1.612, 4.456, 14.85], [2.996, 4.879, 16.198], [10.395, 4.481, 16.851], [4.424, 7.216, 14.494], [6.702, 9.785, 15.405], [0.684, 7.199, 13.812], [7.15, 6.5, 16.295], [8.617, 1.017, 16.252], [5.939, 7.848, 19.962], [4.254, 9.161, 14.848], [4.502, 1.298, 11.87], [4.225, 3.731, 15.542], [7.514, 5.347, 13.411], [3.87, 8.082, 11.809]]}, "run_times": ["melt and quench of 2 cells with the learned potential PET-MAD, 64 runs (162 atoms): 2,303 to 5,479 s each on 4 vCPUs (AMD EPYC, Intel Xeon).", "r²SCAN relaxation, 128 runs (162 atoms): 106 to 926 s each on 16 vCPUs (AMD EPYC, Intel Xeon).", "HSE06 single point, 4 runs (162 atoms): 407 to 569 s each on 16 vCPUs (AMD EPYC)."]}